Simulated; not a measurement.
{"formula": "SnBS3", "space_group": "P2_1/c", "property": "one free layer's structure and bands, and the energy to peel it off the crystal", "method": {"name": "r²SCAN+rVV10, with HSE06 for the gap that is marked so", "program": "dft", "known_error": "In our tests its exfoliation energies lay within the wide scatter of measurements for three crystals and 35% under the one measurement for a fourth, the gaps of 11 monolayers were on average a fifth narrower than tunnelling spectra give on a substrate (which itself narrows them), and the ionisation energies of three dichalcogenides were within 0.15 eV of the usual values on a substrate, so that with the narrow gaps their affinities came out 0.4 to 0.6 eV too large, while wide-gap BN's ionisation energy was 1.5 eV too small. Those tests were all without HSE06."}, "notes": ["X lies along the layer's a, and Y along its b.", "Here k is in the reciprocal vectors of the layer's cell.", "The layer's other figures leave out spin–orbit coupling.", "The shortest contact between the crystal's layers is S–S.", "The layer was relaxed with about 14 Å of vacuum between its images, keeping its symmetry, and wasn't tested for distortions or unstable vibrations. Its cell is converged to about 0.3% by its stress, with any steps made between relaxations in fixed cells.", "The space group and the ground state are the bulk crystal's, as are the sizes of the errors in the later notes, though their warnings about the method hold for the layer too.", "The remaining notes are on the crystal's structure and ground state.", "The gap in r²SCAN+rVV10 is typically 20 to 30% too narrow, by our tests."], "structure": {"free_layer": {"layer_group_in_its_standard_setting": "p2_1/b11", "cell": {"a": 6.35, "b": 12.343, "gamma": 90.0}, "columns": ["element", "x", "y", "height_Å"], "atoms": [["Sn", 0.2454, 0.3125, -1.216], ["Sn", 0.2546, 0.8125, -1.216], ["Sn", 0.7454, 0.1875, 1.216], ["Sn", 0.7546, 0.6875, 1.216], ["B", 0.6535, 0.4513, -0.414], ["B", 0.8465, 0.9513, -0.414], ["B", 0.1535, 0.0487, 0.414], ["B", 0.3465, 0.5487, 0.414], ["S", 0.0604, 0.0266, -1.411], ["S", 0.4396, 0.5266, -1.411], ["S", 0.6745, 0.3056, -0.98], ["S", 0.8255, 0.8056, -0.98], ["S", 0.5992, 0.0383, -0.687], ["S", 0.9008, 0.5383, -0.687], ["S", 0.0992, 0.4617, 0.687], ["S", 0.4008, 0.9617, 0.687], ["S", 0.1745, 0.1944, 0.98], ["S", 0.3255, 0.6944, 0.98], ["S", 0.5604, 0.4734, 1.411], ["S", 0.9396, 0.9734, 1.411]], "relaxed_in": "r²SCAN+rVV10"}, "bulk_crystal": {"cell": {"a": 7.852, "b": 6.329, "c": 10.783, "beta": 128.55}, "sites": [["Sn", "4e", 0.1361, 0.2428, 0.2015], ["B", "4e", 0.41, 0.6543, 0.4139], ["S", "4e", 0.1252, 0.6773, 0.219], ["S", "4e", 0.4109, 0.0982, 0.5186], ["S", "4e", 0.4252, 0.5637, 0.5926]], "relaxed_in": "r²SCAN+rVV10", "starting_structure": "a calculated one from the Alexandria database"}}, "values": {"exfoliation_energy_meV_per_Å2": 19.6, "exfoliation_energy_meV_per_atom": 77, "layer_band_gap_eV": 2.35, "layer_gap_is_direct": null, "layer_least_direct_gap_eV": 2.41, "layer_least_direct_gap_at": "a point near X", "layer_band_gap_hse06_eV": 2.86, "layer_band_gap_with_spin_orbit_eV": 2.33, "layer_ionisation_energy_eV": 5.91, "layer_electron_affinity_eV": 3.56, "layer_magnetic_order": "none", "layer_thickness_between_outermost_nuclei_Å": 2.82, "layer_strain_when_freed_percent": {"least": 0.2, "greatest": 0.3}, "layer_spacing_in_the_crystal_Å": 5.37, "shortest_contact_between_layers_Å": 3.54}, "ground_state": {"method": "r²SCAN+rVV10", "program": "dft", "energy_above_hull_meV_per_atom": 114, "magnetic_order": "none"}, "notes_on_the_results": {"notes": ["The layer's gap comes out indirect, with its valence top at a point near k = (0.19, 0.26) and its conduction bottom at a point near X, but by under 0.1 eV, too little for the method to settle.", "In HSE06, by the DFT code, at the same positions and without spin–orbit coupling, the layer's gap is 2.86 eV, direct or nearly so. The crystal's gap in HSE06 is 2.40 eV.", "In the DFT code's r²SCAN+rVV10, the layer's gap is 2.33 eV with spin–orbit coupling and 2.35 eV without."]}, "run_times": {"this_property": ["r²SCAN+rVV10 single point, 8 runs (20 atoms): from 13 s (40 k-points) to 33 s (8 k-points, cell with vacuum) on 4 vCPUs (AMD EPYC), summing to 2.6 min.", "r²SCAN+rVV10 single point, 5 runs (20 atoms, 40 k-points): 7 to 8 s each on 16 vCPUs (AMD EPYC), summing to 38 s.", "r²SCAN+rVV10 relaxation in a fixed cell, 4 runs (20 atoms, 8 k-points, cell with vacuum): from 15 s to 18 s (both of those: 7 steps) on 16 vCPUs (AMD EPYC), summing to 66 s.", "r²SCAN+rVV10 single point with band energies, 12 runs (20 atoms, 8 k-points, cell with vacuum): from 13 s (bands at 9 k-points) to 40 s (bands at 68 k-points) on 16 vCPUs (AMD EPYC), summing to 4.6 min.", "HSE06 single point with band energies (20 atoms, 4 k-points, bands at 3 k-points, cell with vacuum): 21 s on 32 vCPUs (AMD EPYC).", "HSE06 single point with band energies (20 atoms, 24 k-points, bands at 3 k-points): 26 s on 16 vCPUs (AMD EPYC).", "r²SCAN+rVV10+SOC single point with band energies (20 atoms, 6 k-points, bands at 17 k-points, cell with vacuum): 43 s on 16 vCPUs (AMD EPYC).", "Together these used 2.4 vCPU-hours."]}}